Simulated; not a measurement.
{"formula": "KWF6", "space_group": "P-1", "property": "magnetic ground state among collinear orders", "method": {"name": "r²SCAN+U (U = 3 eV on W)", "program": "dft", "known_error": "On oxides and halides with a U in our tests, it told rightly whether a magnet has a net moment or is an antiferromagnet in 158 of 184, missed measured ordered moments by 0.3 μB on average, and gave an order to 10 of 11 that really have none. Its competing phases and elements may have used any of our builds. Put on one zero, their energies agreed within 0.13 meV per atom in nine of ten, but about one magnetic run in fifty ended in another state."}, "notes": ["The moments are spins alone, and a site's is that within a sphere whose radius is about 0.4 of its atom's shortest bond. That holds only a third to three quarters of a 4d or 5d ion's spin.", "The values with spin–orbit coupling rest on a further run, with no atom moved and the spins started along c. All the others leave it out.", "The gap in r²SCAN+U may be too narrow, but a U on Mo or W can also open a gap in a crystal that is really a metal.", "The magnetic orders were compared without spin–orbit coupling, which is strong on W, and can change which is lowest.", "A U can give moments to a compound with one d electron that really has none, as it does the metal SrVO₃, and VO₂, whose ions really pair.", "With a U, an order of the d orbitals can distort a crystal far more than it really does."], "caution": "Some of these results are doubtful; see the notes after them.", "structure": {"cell": {"a": 4.81, "b": 5.018, "c": 5.05, "alpha": 96.47, "beta": 96.42, "gamma": 97.7}, "sites": [["K", "1a", 0, 0, 0], ["W", "1h", 0.5, 0.5, 0.5], ["F", "2i", 0.1818, 0.5832, 0.2843], ["F", "2i", 0.2905, 0.1803, 0.5839], ["F", "2i", 0.4384, 0.7204, 0.8169]], "relaxed_in": "r²SCAN+U (U = 3 eV on W)", "starting_structure": "a guess, made by putting other elements into another crystal's structure, and relaxing or resizing it with learned potentials"}, "values": {"magnetic_order": "ferromagnetic", "kind_of_order_is_decided_in_this_method": false, "net_moment_μB_per_formula_unit": 1.0, "magnetisation_T": 0.098, "site_moments_μB": {"W": 0.44}, "with_spin_orbit": {"sizes_of_spin_moments_μB": {"W": 0.43}, "net_spin_moment_μB_per_formula_unit": 0.96}, "without_it_on_the_same_k_points": {"sizes_of_spin_moments_μB": {"W": 0.44}, "net_spin_moment_μB_per_formula_unit": 1.0}, "list_of_orders": [{"order": "spins opposed in all of the W–W pairs at 4.81 Å, none at 5.02 Å and all at 5.05 Å", "energy_meV_per_magnetic_atom": -0.2}, {"order": "spins opposed in all of the W–W pairs at 4.81 Å, all at 5.02 Å and all at 5.05 Å", "energy_meV_per_magnetic_atom": -0.2}, {"order": "spins opposed in none of the W–W pairs at 4.81 Å, none at 5.02 Å and all at 5.05 Å", "energy_meV_per_magnetic_atom": -0.1}, {"order": "spins opposed in none of the W–W pairs at 4.81 Å, all at 5.02 Å and all at 5.05 Å", "energy_meV_per_magnetic_atom": -0.1}, {"order": "parallel spins", "energy_meV_per_magnetic_atom": 0}]}, "ground_state": {"method": "r²SCAN+U", "program": "dft", "energy_above_hull_meV_per_atom": 0}, "notes_on_the_results": {"notes": ["By their coarse meshes of k-points, the list's energies can be several meV off.", "The lowest orders that were compared lie within 1 meV per magnetic atom of each other, so in this method the crystal would order only below about 10 K, if at all, unless other pairs of spins couple more strongly.", "The crystal's relaxation began in space group R-3 with 8 atoms in the primitive cell, and didn't keep that symmetry.", "The magnetic order is undecided, since the lowest states are too close to rank with confidence. One of them has opposed spins and no net moment, and the values are for another.", "No state is clearly lower than this one, of those found from nine collinear starts. The list's distances and energies, per W, are from rougher runs with fewer k-points, on the structure relaxed from parallel spins. With the full k-points, and relaxed only where that promised a gain, the best other state lies 0.2 meV per W lower. That is so slight that parallel spins are shown by convention. The gap depends on the order: in r²SCAN+U and on the same k-points, another state, with opposed spins and no net moment, has a gap that is 0.10 eV wider. The list leaves out further states, from −0.1 up.", "The electrons with a U may settle in several states, and this is the lowest that a search found in this cell. The orbitals with a U have less symmetry than the starting structure, and the atoms were free to follow."]}}